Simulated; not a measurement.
{"formula": "RbI", "space_group": "Fm-3m", "property": "the bulk modulus, at the volume where the RPA's energy is least", "method": {"name": "the RPA on the bulk modulus, starting from the crystal as relaxed in r²SCAN+rVV10", "program": "VASP 6.6.1; our DFT code", "by_quantity": ["bulk modulus: RPA"], "in_general": "Exact exchange plus correlation in the random-phase approximation (RPA), on r²SCAN's orbitals, at five volumes, without vibrations. The ground state's own method gives the curve's shape. Against measurements listed by Goldzak et al. (2022) and Levämäki et al. (2014), it missed on average by 2% for seven simple insulators, 4% for ten nonmagnetic transition metals and 7% for five soft metals. r²SCAN missed by 3, 8 and 6%. VASP gives the exchange and correlation energies, or our DFT code for a soft metal, and in a check the other repeats them. Our own scripts choose the cells, combine and extrapolate the runs, and fit the curve.", "caveats": ["The error is judged from the energies' scatter and their changes with the settings, and from the error of the volume, on which a modulus depends steeply. It leaves out the RPA's own error."]}, "notes": ["VASP calculated the energy by the RPA, with exact exchange, on r²SCAN's orbitals, at 39.86, 44.05, 48.69, 53.81 and 59.47 Å³ per atom.", "The error is judged from the energies' scatter and their changes with the settings, and from the error of the volume, on which a modulus depends steeply. It leaves out the RPA's own error. The calculations went as far as 64 k-points."], "structure": {"cell": {"a": 7.303}, "sites": [["Rb", "4a", 0, 0, 0], ["I", "4b", 0.5, 0.5, 0.5]], "relaxed_in": "r²SCAN+rVV10", "starting_structure": "a measured one from the Crystallography Open Database"}, "values": {"bulk_modulus_by_the_RPA_in_GPa": 13}, "notes_on_the_results": {"notes": ["Bulk modulus by the RPA: 13 ± 1 GPa, at zero pressure and without vibrations. That is at 48.34 Å³ per atom, where its energy is least.", "From the same cells r²SCAN+rVV10 gives 13 GPa, at its own 48.69 Å³ per atom.", "At those volumes the RPA's energy lies 87, 21, 0, 21 and 68 meV per atom above the lowest of them, and r²SCAN+rVV10's figures are 94, 21, 0, 17 and 63.", "r²SCAN+rVV10's curve is scaled and tilted to fit the RPA's energies, which scatter about it by 1.6 meV per atom. The symmetry is kept, so nothing here tests whether the crystal is stable."], "on_the_method": {"uncertainty_of_the_calculation": {"bulk modulus": "0.9 GPa"}}}, "run_times": {"this_calculation": ["Our DFT code, r²SCAN+rVV10 relaxation in a fixed cell, 5 runs (2 atoms, 7×7×7 k-mesh, 1 step): 3 to 17 s each on 4 vCPUs, summing to 50 s."]}}